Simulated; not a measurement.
{"formula": "Tm2Te4SO14", "space_group": "P-1", "property": "refractive index and optical absorption", "method": {"name": "r²SCAN by independent particles, moved to HSE06's gap, without excitons, local fields, phonons or spin–orbit coupling", "program": "our DFT code", "known_error": "We have no test with 4f electrons held in the core, and in our tests on 54 other crystals with direct gaps over 1.2 eV, it missed the refractive index measured below the gap by 3% on average."}, "notes": ["Local fields, which are strong in a molecule or a molecular ion, would lower the index most along its bonds, and can halve the birefringence. If p, d or f levels of Te form a band edge, spin–orbit coupling mixes them, which can brighten a weak or forbidden transition, though not one that parity forbids, and can shrink the spread between polarisations. The 4f electrons of Tm are held in the core, so every transition from or to them is missing, and the real crystal can absorb light below these onsets.", "Coordinates of k are in the reciprocal axes of the conventional cell.", "The remaining notes are on the crystal's structure and ground state.", "Tm is calculated as trivalent, with its 4f electrons held in the core, so their moment and levels are left out. Its PAW file is pslibrary's, regenerated with an added f projector that was set by agreement with VASP.", "Tm's empty 4f level may really lie below the conduction band, and narrow the gap.", "The gap in r²SCAN is usually too narrow, unless a real 4f level lies inside it.", "The ground state's values with spin–orbit coupling are our DFT code's without it, plus the changes that VASP finds in r²SCAN, since our DFT code can't add it with our PAW files that hold 4f electrons in the core."], "values": {"refractive_index_at_long_wavelengths": 1.97, "electronic_permittivity": 3.88, "refractive_index_at_589_nm": 2.01, "refractive_index_at_589_nm_by_polarisation": {"at 18° from b": 1.95, "at 41° from c": 2.02, "at 19° from a": 2.06}, "birefringence_at_long_wavelengths": 0.107, "birefringence_at_589_nm": 0.118, "abbe_number": 32, "onset_of_direct_absorption_at_1_per_μm_eV": 4.99, "onset_above_band_gap_eV": 0.12, "onset_of_direct_absorption_at_10_per_μm_eV": 5.27, "direct_absorption_at_589_nm_per_μm": 0, "efficiency_of_an_ideal_solar_cell_0.5_μm_thick_by_direct_absorption_percent": 0.0}, "structure": {"cell": {"a": 6.765, "b": 9.3, "c": 9.835, "alpha": 90.23, "beta": 72.81, "gamma": 89.02}, "sites": [["Tm", "2i", 0.1279, 0.1947, 0.4219], ["Tm", "2i", 0.25, 0.9804, 0.7181], ["Te", "2i", 0.1214, 0.2519, 0.0427], ["Te", "2i", 0.2679, 0.9003, 0.2136], ["Te", "2i", 0.4292, 0.6369, 0.8565], ["Te", "2i", 0.4445, 0.6964, 0.4589], ["S", "2i", 0.019, 0.4531, 0.7142], ["O", "2i", 0.0236, 0.9263, 0.3692], ["O", "2i", 0.0216, 0.3769, 0.5817], ["O", "2i", 0.0786, 0.4019, 0.2848], ["O", "2i", 0.0837, 0.1221, 0.1964], ["O", "2i", 0.0978, 0.6253, 0.1588], ["O", "2i", 0.1719, 0.1117, 0.9037], ["O", "2i", 0.2222, 0.8132, 0.5629], ["O", "2i", 0.2359, 0.4723, 0.7164], ["O", "2i", 0.2283, 0.7839, 0.8768], ["O", "2i", 0.3526, 0.1637, 0.5634], ["O", "2i", 0.398, 0.7357, 0.2774], ["O", "2i", 0.4102, 0.0309, 0.2939], ["O", "2i", 0.4224, 0.2524, 0.0426], ["O", "2i", 0.4305, 0.3194, 0.3317]], "relaxed_in": "r²SCAN", "starting_structure": "a measured one from the Crystallography Open Database"}, "ground_state": {"method": "r²SCAN", "program": "our DFT code", "energy_above_hull_meV_per_atom": 0, "magnetic_order_without_4f_moments": "none"}, "notes_on_the_results": {"notes": ["Every transition is moved up by 0.91 eV, which makes the least direct gap 4.93 eV, as in HSE06. The band gap in HSE06 is 4.87 eV, and without phonons nothing is absorbed between the two.", "The transition across r²SCAN's least direct gap, at a point near k = (0.41, −0.23, 0.65), is weak: its Kane energy 2|p|²/m is 0.07 eV, as a mean over polarisations. The first transition at that point whose mean Kane energy is 1 eV or more lies 0.48 eV higher.", "Some polarisation reaches 1 per μm at 4.95 eV, and at 5.20 eV all of them do, a spread of 0.25 eV. The first polarisation lies at 31° from c and the last at 34° from b, 81° apart.", "Up to 12 eV, the mean ε₂, smoothed by 0.1 eV, has peaks of 4.4 at 7.1 eV and 4.1 at 9.5 eV.", "The onsets share the error of HSE06's gap. In our tests on crystals other than halides to which it gave 4 to 6 eV, HSE06 missed 14 measured band gaps by 0.4 eV on average, nearly always too narrow, and 28 edges of absorption by as much, either way."]}, "run_times": {"this_property": ["Our DFT code, HSE06 single point with band energies (42 atoms, 12 k-points, bands at 9 k-points): 13 min on 16 vCPUs (AMD EPYC).", "Our DFT code, r²SCAN single point with independent-particle optics (42 atoms, 32 k-points, 322 bands, k·p interpolation between the k-points): 75 s on 16 vCPUs (AMD EPYC).", "Our DFT code, r²SCAN single point with independent-particle optics (42 atoms, 32 k-points, 1 k-point for the optics, 93 empty bands): 48 s on 16 vCPUs (AMD EPYC).", "Together these used 4.0 vCPU-hours."]}}